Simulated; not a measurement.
{"formula": "Pd2Ag2AuIn2", "space_group": "C2/m", "property": "relaxed structure and formation energy", "method": {"name": "r²SCAN", "program": "dft", "known_error": "On alloys and other crystals with few anions or none in our tests, it missed measured formation enthalpies by 0.05 eV per atom and volumes by 1.5% on average. Its competing phases and elements may have used any of our builds. Put on one zero, their energies agreed within 0.13 meV per atom in nine of ten, but about one magnetic run in fifty ended in another state."}, "notes": ["A learned potential took the relaxation's first steps, and DFT finished it. No distortion of lower symmetry was looked for, except any that an order of spins or orbitals brings, so the crystal may be unstable against one.", "The values with spin–orbit coupling rest on a further run, with no atom moved. All the others leave it out.", "The hull is built from a list of measured and predicted phases of these elements, in the same method. Most of those were relaxed by a learned potential and then loosely by DFT, which in a few left the potential's cell as it was.", "In our tests the cohesive energies of 22 transition metals missed by 0.4 eV per atom on average, and a compound carries its elements' errors in proportion.", "The states at the Fermi level are averaged over about 0.1 eV.", "The formation energy is relative to fcc Pd (ferromagnetic in r²SCAN, unlike the real metal; the moments lower that metal by about 10 meV per Pd atom), fcc Ag, fcc Au and tetragonal In.", "Our list of phases has no other structure of this formula, so none was compared."], "values": {"formation_energy_eV_per_atom": -0.263, "energy_above_hull_meV_per_atom": 93, "cohesive_energy_eV_per_atom": 3.43, "band_gap_eV": 0.0, "states_at_fermi_level_per_eV_per_atom": 0.3, "unenhanced_sommerfeld_coefficient_mJ_per_K2_per_mol_of_atoms": 0.7, "density_g_per_cm3": 11.42, "volume_Å3_per_atom": 17.76, "magnetic_order": "none", "formation_energy_with_spin_orbit_eV_per_atom": -0.262, "band_gap_with_spin_orbit_eV": 0.0, "states_at_fermi_level_with_spin_orbit_per_eV_per_atom": 0.3, "dimensions_of_bonding": 3, "is_polar": false, "nearest_neighbours_Å": {"Pd–In": 2.74, "Ag–In": 2.85, "Pd–Au": 2.89}, "neighbours": {"Pd": "3 In (2 at 2.74 and 1 at 2.75 Å), 3 Pd (1 at 2.86 and 2 at 3.03 Å), 1 Au at 2.89 Å and 5 Ag (2 at 2.89, 1 at 2.90 and 2 at 2.92 Å) [cuboctahedron]", "Ag": "4 In (1 at 2.85, 2 at 2.89 and 1 at 3.21 Å), 1 Ag at 2.87 Å, 5 Pd (2 at 2.89, 1 at 2.90 and 2 at 2.92 Å) and 2 Au at 2.95 Å [cuboctahedron]", "Au": "2 Pd at 2.89 Å, 4 Ag at 2.95 Å and 6 In (2 at 3.02 and 4 at 3.03 Å) [cuboctahedron]", "In": "3 Pd (2 at 2.74 and 1 at 2.75 Å), 4 Ag (1 at 2.85, 2 at 2.89 and 1 at 3.21 Å), 3 Au (1 at 3.02 and 2 at 3.03 Å) and 2 In at 3.28 Å [cuboctahedron]"}, "lowest_mixture_of_other_formulas": [{"formula": "Pd13In9", "space_group": "P-3m1", "share_of_atoms": 0.299, "formation_energy_eV_per_atom": -0.588, "structure_is_by_analogy": true}, {"formula": "Pd2In3", "space_group": "P-3m1", "share_of_atoms": 0.272, "formation_energy_eV_per_atom": -0.556, "structure_is_from": "the Materials Project"}, {"formula": "Ag3Au", "space_group": "Pm-3m", "share_of_atoms": 0.229, "formation_energy_eV_per_atom": -0.059, "structure_is_from": "the Materials Project"}, {"formula": "Ag4Au3", "space_group": "Immm", "share_of_atoms": 0.2, "formation_energy_eV_per_atom": -0.074, "structure_is_from": "Alexandria"}], "energy_above_that_mixture_meV_per_atom": 93}, "structure": {"cell": {"a": 9.284, "b": 4.164, "c": 6.475, "beta": 96.63}, "sites": [["Pd", "4i", 0.1382, 0, 0.423], ["Ag", "4i", 0.4264, 0, 0.2927], ["Au", "2a", 0, 0, 0], ["In", "4i", 0.2852, 0, 0.8165]], "relaxed_in": "r²SCAN", "before_relaxation": {"source": "a calculated one from the Alexandria database", "space_group": "C2/m", "cell": {"a": 9.504, "b": 4.201, "c": 6.474, "beta": 96.89}, "sites": [["Pd", "4i", 0.1369, 0, 0.4241], ["Ag", "4i", 0.4245, 0, 0.2909], ["Au", "2a", 0, 0, 0], ["In", "4i", 0.2876, 0, 0.818]]}}, "notes_on_the_results": {"notes": ["No lower state came from starting with parallel spins."]}, "run_times": {"relaxation_and_ground_state": ["The learned potential PET-MAD, first guess at the structure, which DFT may not use (7 atoms): 12 s on 4 vCPUs (AMD EPYC).", "r²SCAN single point, 4 runs (7 atoms): from 11 s (72 k-points, spin-polarised) to 21 s (288 k-points, spin-polarised, light settings) on 4 vCPUs (AMD EPYC), summing to 63 s.", "r²SCAN single point (7 atoms, 768 k-points): 13 s on 16 vCPUs (AMD EPYC).", "r²SCAN relaxation, 2 runs (7 atoms): 14 s (300 k-points, 7 steps) and 19 s (768 k-points, 5 steps) on 16 vCPUs (AMD EPYC).", "r²SCAN single point with band energies (7 atoms, 360 k-points, bands at 465 k-points): 15 s on 16 vCPUs (AMD EPYC).", "r²SCAN single point with density of states (7 atoms, 192 k-points, 1,536-point k-mesh for the density of states): 11 s on 16 vCPUs (AMD EPYC).", "r²SCAN+SOC single point with density of states (7 atoms, 192 k-points, 1,536-point k-mesh for the density of states): 35 s on 16 vCPUs (AMD EPYC).", "Together these used 34 vCPU-minutes."]}}